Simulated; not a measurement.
{"formula": "Cs2LaUSe4", "space_group": "P2/m", "property": "magnetic ground state among collinear orders", "method": {"name": "r²SCAN+rVV10", "program": "dft", "known_error": "On compounds of Ce, Yb and the actinides in our tests, it told rightly whether a magnet has a net moment or is an antiferromagnet in 29 of 41, and gave moments to 30 of 43 that have no magnetic order. Its competing phases and elements may have used any of our builds. Put on one zero, their energies agreed within 0.13 meV per atom in nine of ten, but about one magnetic run in fifty ended in another state."}, "notes": ["The moments are spins alone, and a site's is that within a sphere whose radius is about 0.4 of its atom's shortest bond.", "A partly filled 5f shell has several states in r²SCAN, and a calculation can end in one that is up to 0.1 eV per atom above the lowest, with another gap and another ranking of the magnetic orders.", "The moments on uranium are the spins alone, without the orbital moment, which opposes the spin and is usually as large or larger. The real moments on uranium, and their order, may be quite different, or they may vanish.", "r²SCAN puts the filled 5f levels of uranium too high and the empty ones too low, so the real gap may be much wider than r²SCAN's."], "caution": "Some of these results are doubtful; see the notes after them.", "values": {"magnetic_order": "ferromagnetic", "kind_of_order_is_decided_in_this_method": false, "net_moment_μB_per_formula_unit": 3.0, "magnetisation_T": 0.13, "site_moments_μB": {"U": 2.69}, "list_of_orders": [{"order": "spins opposed in none of the U–U pairs at 4.40 Å, all at 7.63 Å and all at 8.70 Å", "energy_meV_per_magnetic_atom": -29}, {"order": "spins opposed in none of the U–U pairs at 4.40 Å, all at 7.63 Å and none at 8.70 Å", "energy_meV_per_magnetic_atom": -29}, {"order": "spins opposed in none of the U–U pairs at 4.40 Å, none at 7.63 Å and all at 8.70 Å", "energy_meV_per_magnetic_atom": -1.6}, {"order": "parallel spins", "energy_meV_per_magnetic_atom": 0}, {"order": "spins opposed in all of the U–U pairs at 4.40 Å, all at 7.63 Å and all at 8.70 Å", "energy_meV_per_magnetic_atom": 0.1}]}, "structure": {"cell": {"a": 7.63, "b": 4.402, "c": 8.701, "beta": 106.97}, "sites": [["Cs", "1a", 0, 0, 0], ["Cs", "1e", 0.5, 0.5, 0], ["La", "1f", 0, 0.5, 0.5], ["U", "1g", 0.5, 0, 0.5], ["Se", "2m", 0.2362, 0, 0.6926], ["Se", "2n", 0.2739, 0.5, 0.3087]], "relaxed_in": "r²SCAN+rVV10", "starting_structure": "a calculated one from the Alexandria database"}, "ground_state": {"method": "r²SCAN+rVV10", "program": "dft", "energy_above_hull_meV_per_atom": 2}, "notes_on_the_results": {"notes": ["By their coarse meshes of k-points, the list's energies can be several meV off.", "The magnetic order is undecided, since the states that were compared may fill their orbitals differently. The values are for the one that ends lowest.", "This is the lowest state found from nine collinear starts. The list's distances and energies, per U, are from rougher runs with fewer k-points, on the structure relaxed from parallel spins. With the full k-points, and relaxed only where that promised a gain, the best other state lies 1.1 meV per U higher. The list leaves out further states, from +0.2 up.", "The rougher runs and the final ones disagree by far more than their k-points explain, so they probably reached different fillings of the orbitals. So the differences from parallel spins in the list aren't couplings of the spins, and the order is in doubt.", "Its bands and formation energy have no values with spin–orbit coupling, since the further runs for that didn't find the crystal's gap again, even without the coupling.", "The sizes of their spin moments in μB with the coupling, and in brackets without it, are: U 2.56 (2.67), net 2.88 (3.00) per formula unit."]}}